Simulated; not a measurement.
{"formula": "NiGeAsO6", "space_group": "P-31c", "property": "magnetocrystalline anisotropy and orbital moments", "method": {"name": "r²SCAN with spin–orbit coupling, by second variation with a local stand-in for r²SCAN's exchange–correlation kernel in the spins' response", "program": "dft", "known_error": "On 20 ferromagnetic metals in our tests, given their measured structures and orders, it had the measured easy direction for 15 and the anisotropy constant within a factor of two for 10, but another order can reverse its sign."}, "notes": ["The finest k-mesh has 2,560 points, with 103 empty bands and a smearing of 0.1 eV.", "The remaining notes are on the crystal's structure and ground state.", "r²SCAN+U can choose the wrong magnetic order, or give one to a crystal that really has none."], "caution": "The crystal's structure or ground state is in some doubt; see the notes after the results.", "values": {"anisotropy_constant_MJ_per_m3": null}, "structure": {"cell": {"a": 4.842, "c": 8.59}, "sites": [["Ni", "2b", 0, 0, 0], ["Ge", "2c", "1/3", "2/3", 0.25], ["As", "2d", "2/3", "1/3", 0.25], ["O", "12i", 0.0086, 0.3585, 0.6338]], "relaxed_in": "r²SCAN+U (U = 2.4 eV on Ni)", "starting_structure": "a calculated one from the Alexandria database"}, "ground_state": {"method": "r²SCAN+U", "program": "dft", "energy_above_hull_meV_per_atom": 121, "magnetic_order": "ferromagnetic"}, "notes_on_the_results": {"notes": ["None of the figures below is given as a value, since it is an oxide or a halide that comes out as a metal, which is often false and then spoils the anisotropy.", "Spin–orbit coupling is added to the collinear state by second variation. In r²SCAN the spin moments within atomic spheres are Ni 1.88, O 0.17 μB. This calculation leaves out the U, so its moments and gap differ from the ground state's. The net spin moment gives μ₀M = 0.40 T.", "The easy axis comes out as c. Spins at right angles to it, along [1 −1 0], cost 0.229 meV per magnetic atom more, so K = 0.42 MJ/m³, to within about 0.03 from the k-points and their smearing.", "Orbital moments within atomic spheres, in second variation, with the spins along c and then along [1 −1 0], and positive where parallel to the atom's spin: Ni 0.092 and 0.099 μB.", "The remaining notes are on the crystal's structure and ground state.", "The Ni ions lie on a symmetry axis and, by a rough count from the net moment, may have their d level partly filled. Uniform strains that split it led to no clearly lower state, but no run started from a Jahn–Teller distortion that alternates from ion to ion. So r²SCAN+U could have missed a gap that needs such a distortion, or an order of the orbitals or charges.", "The crystal comes out as a metal with its U, which suits insulators: a U favours moments, and an order of charges or orbitals that would open a gap can be missed."]}, "run_times": {"this_property": ["r²SCAN single point with force-theorem magnetic anisotropy, 2 runs (18 atoms, 320 k-points, spin-polarised): 45 s and 2.0 min (2,560-point k-mesh for the non-self-consistent bands) on 16 vCPUs (AMD EPYC).", "pymatgen, Ewald sums of magnetic dipoles: 2 s on 4 vCPUs (AMD EPYC).", "Together these used 45 vCPU-minutes."]}}